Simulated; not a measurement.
{"formula": "Sr2AuGa3", "space_group": "P-6m2", "property": "electric field gradients and quadrupole couplings", "method": {"name": "r²SCAN", "program": "dft", "known_error": "These runs use the DFT code's usual PAW data, as the ground state did."}, "notes": ["The gradients are for atoms at rest. Vzz is the tensor's principal value of largest size. A coupling is the size of eQVzz/h, for the isotope's tabulated quadrupole moment Q (Stone, IAEA, INDC(NDS)-0833, 2021). A site's number counts its element's sites in the structure's order.", "Spin–orbit coupling is left out, which can move the gradients at and beside Au. In our tests it moved some heavy elements' by next to nothing, and Bi's in Bi₂Se₃ by over half.", "The gradients are those of the magnetic state, whose order, uneven filling of the orbitals or slight distortion can give a site a gradient or an asymmetry that the structure's symmetry forbids. Where it makes a site's atoms differ, the largest is given. An NQR line leaves out the hyperfine field of that order, which would split it."], "caution": "Some of these results are doubtful; see the notes after them.", "values": {"sites": {"Sr": {"Vzz_1e21_V_per_m2": -1.87, "asymmetry": 0.0, "isotope": "87Sr", "quadrupole_coupling_size_MHz": 13.8, "highest_NQR_line_MHz": 2.29}, "Au": {"Vzz_1e21_V_per_m2": 28.8, "asymmetry": 0.0, "Vzz_axis": "along c", "isotope": "197Au", "quadrupole_coupling_size_MHz": 381, "highest_NQR_line_MHz": 191}, "Ga1": {"Vzz_1e21_V_per_m2": 4.96, "asymmetry": 0.0, "isotope": "69Ga", "quadrupole_coupling_size_MHz": 20.5, "highest_NQR_line_MHz": 10.3}, "Ga2": {"Vzz_1e21_V_per_m2": 6.2, "asymmetry": 0.0, "isotope": "69Ga", "quadrupole_coupling_size_MHz": 25.7, "highest_NQR_line_MHz": 12.8}, "Ga3": {"Vzz_1e21_V_per_m2": 5.38, "asymmetry": 0.0, "isotope": "69Ga", "quadrupole_coupling_size_MHz": 22.2, "highest_NQR_line_MHz": 11.1}}}, "structure": {"cell": {"a": 4.403, "c": 9.223}, "sites": [["Sr", "2g", 0, 0, 0.2438], ["Au", "1c", "1/3", "2/3", 0], ["Ga", "1d", "1/3", "2/3", 0.5], ["Ga", "1e", "2/3", "1/3", 0], ["Ga", "1f", "2/3", "1/3", 0.5]], "relaxed_in": "r²SCAN", "starting_structure": "a calculated one, made by putting other elements into a structure from the Materials Project or the Crystallography Open Database and relaxing it with the learned potential PET-OMat"}, "ground_state": {"method": "r²SCAN", "program": "dft", "energy_above_hull_meV_per_atom": 31, "magnetic_order": "ferromagnetic", "kind_of_order_is_decided_in_this_method": false}, "notes_on_the_results": {"notes": ["By Löwdin's projections in the DFT code, Au's d orbitals hold 9.59 electrons, and dxy + dx²−y² − (dxz + dyz)/2 − dz² is −0.07, with z along the axis of Vzz. These counts move charge from anions to cations, so they compare only between sites with like neighbours, and to about 0.03 electron. A positive imbalance makes Vzz more positive, but uneven p orbitals, which aren't counted, often outweigh it.", "The gradient at Au is less sure than the known error says. Those of linear gold(I) were 11 to 38% too small, and those of square-planar gold(III) up to 1.9 mm/s off, most of all where the measured one is near zero.", "At Sr, Ga1, Ga2 and Ga3, a coarser mesh of k-points may change the gradient by up to a quarter, or by 0.04 × 10²¹ V/m² where it is small.", "The remaining notes are on the crystal's structure and ground state.", "Another structure of this formula, one from Alexandria in space group Pmm2, lies 11 meV per atom below the crystal.", "The magnetic order is undecided, since the lowest states are too close to rank with confidence. DFT often gives a metal weak moments that the real one lacks, so this one's may not be real."]}, "run_times": {"this_property": ["r²SCAN single point with electric field gradients (6 atoms, 3,249 k-points, spin-polarised): 7.2 min on 4 vCPUs (Intel Xeon).", "r²SCAN single point with electric field gradients on a coarser k-mesh as a check (6 atoms, 1,575 k-points, spin-polarised): 1.9 min on 4 vCPUs (Intel Xeon).", "r²SCAN single point (6 atoms, 726 k-points, spin-polarised): 3.3 min on 4 vCPUs (Intel Xeon).", "Together these used 49 vCPU-minutes."]}}